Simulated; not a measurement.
{"formula": "BaMgAsF", "space_group": "P4/nmm", "property": "point defect", "of": {"defect": "O on F's site"}, "method": {"name": "HSE06 supercell at one k-point, with the atoms held where r²SCAN left them after a search in PBEsol, and corrected for its size", "program": "VASP 6.6.1, with our DFT code for the band gap and the permittivities, and pydefect 0.10.1 for the correction"}, "notes": ["Charges from +1 to −1 were calculated, in a supercell of 48 atoms whose images lie 9.8 Å apart. There, at one mean-value k-point, away from Γ, VASP relaxed eight defect structures with PBEsol, and then, with r²SCAN, the best at each charge that the defect held. A relaxation stops, often at its first step in the second functional, once it is predicted to gain under 4 meV more in the first or 8 meV in the second, and that gain is counted. One that runs out of steps may have up to 50 meV left. The size correction (after Kumagai and Oba) uses a static permittivity of 13.1 to 13.7 by axis.", "Only the nearest neighbours are listed, so longer bonds may be left out.", "A shallow level's depth isn't the hybrid's own, since the model takes its mass and permittivity from the study in r²SCAN.", "The remaining notes are on the crystal's structure and ground state.", "The gap in r²SCAN is typically 20 to 30% too narrow, by our tests."], "caution": "Some of these results are doubtful; see the notes after them.", "values": {"host_band_gap_eV": 2.2, "stable_charges": [0, -1], "transition_levels": [{"charges": "0/-1", "above_valence_band_eV": 0.09, "below_conduction_band_eV": 2.11, "kind": "shallow acceptor"}]}, "structure": {"origin_choice": 2, "cell": {"a": 4.397, "c": 9.608}, "sites": [["Ba", "2c", 0.25, 0.25, 0.346], ["Mg", "2a", 0.75, 0.25, 0], ["As", "2c", 0.25, 0.25, 0.8401], ["F", "2b", 0.75, 0.25, 0.5]], "relaxed_in": "r²SCAN", "starting_structure": "a calculated one, made by putting other elements into a structure from the Materials Project or the Crystallography Open Database and relaxing it with the learned potential PET-OMat"}, "ground_state": {"method": "r²SCAN", "program": "our DFT code", "energy_above_hull_meV_per_atom": 0, "magnetic_order": "none"}, "notes_on_the_results": {"notes": ["VASP then ran HSE06 on two of the defect's structures and on the perfect cell, with the atoms held. Those are the states that were stable in r²SCAN or might become so, and the hybrid hasn't tested any other charge. The valence-band top is the perfect cell's highest level, moved by r²SCAN's step from its k-point to the true top, and the gap of 2.2 eV is HSE06's by our DFT code.", "As the Fermi level rises through the gap, the defect's charge goes from 0 to −1. (0/−1) is shallow: no deeper state of its hole was found, and a hydrogen-like model with a calculated band mass of 1.1 free-electron masses binds it by roughly 0.086 eV. No positive state was found to be stable in the gap.", "Counting from the valence-band top, the study from r²SCAN's energies, in the same gap, has (0/−1) shallow, about 0.086 eV from the valence-band top by a hydrogen-like model.", "At a charge of −1, it has 4 Ba at 2.51 Å and 4 F at 3.19 Å, where F had 4 Ba at 2.65 Å and 4 F at 3.11 Å.", "In HSE06 some of the charge is in a band at a charge of 0, so that state is left out.", "These further numbers aren't settled. A state at a charge of 0 isn't counted, since some of the charge is in a band. If it is counted, then by HSE06's own states, at 0 and −1, (0/−1) lies 0.15 eV above the valence-band top. The energy of so spread a hole depends on the cell. At its one k-point, the perfect crystal's highest filled level lies 0.11 eV below the valence-band top, and the hole gains up to 0.12 eV by exchange with itself."], "on_the_method": {"known_error": "Only two deep acceptors' levels were checked, which were 0.06 and 0.13 eV deeper than measured."}}, "run_times": {"this_property": ["Our DFT code, r²SCAN single point (8 atoms, 64 k-points): 8 s on 4 vCPUs (AMD EPYC).", "Our DFT code, HSE06 single point (8 atoms, 64 k-points): 23 s on 16 vCPUs (AMD EPYC).", "Our DFT code, r²SCAN single point with band energies (8 atoms, 147 k-points, bands at 4 k-points): 8 s on 4 vCPUs (AMD EPYC).", "Our DFT code, r²SCAN DFPT Γ-point phonons, permittivity and Born charges with their ground state (8 atoms, 72 k-points, further k-points of its own for the field's response): 32 s on 16 vCPUs (AMD EPYC).", "pydefect, finite-size charge corrections, 9 runs: 3 s each on 4 vCPUs (AMD EPYC), summing to 27 s.", "Its runs, timed or not, include those on the perfect crystal, and the semilocal search for the defect's structures."]}}